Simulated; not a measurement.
{"formula": "In5Se", "space_group": "C2/m", "property": "electric field gradients and quadrupole couplings", "method": {"name": "r²SCAN", "program": "dft", "known_error": "In our tests on 74 crystals, 83 quadrupole couplings of various elements lay typically 10% from the measured ones, and within 25% four times in five, though small ones can be far off."}, "notes": ["The gradients are for atoms at rest. Vzz is the tensor's principal value of largest size. A coupling is the size of eQVzz/h, for the isotope's tabulated quadrupole moment Q (Stone, IAEA, INDC(NDS)-0833, 2021). A site's number counts its element's sites in the structure's order.", "Spin–orbit coupling is left out, which can move the gradients at and beside In. In our tests it moved some heavy elements' by next to nothing, and Bi's in Bi₂Se₃ by over half."], "caution": "Some of these results are doubtful; see the notes after them.", "values": {"sites": {"In1": {"Vzz_1e21_V_per_m2": -13.4, "asymmetry": 0.2, "Vzz_axis": "at 50° to its shortest bond (to In)", "isotope": "115In", "quadrupole_coupling_size_MHz": 250, "highest_NQR_line_MHz": 41.6}, "In2": {"Vzz_1e21_V_per_m2": -7.98, "asymmetry": 0.77, "Vzz_axis": "towards a neighbouring In", "isotope": "115In", "quadrupole_coupling_size_MHz": 149, "highest_NQR_line_MHz": 23.6}, "In3": {"Vzz_1e21_V_per_m2": -8.68, "asymmetry": 0.29, "Vzz_axis": "at 88° to its shortest bond (to Se)", "isotope": "115In", "quadrupole_coupling_size_MHz": 162, "highest_NQR_line_MHz": 26.8}, "Se": {"Vzz_1e21_V_per_m2": -7.19, "asymmetry": 0.45}}}, "structure": {"cell": {"a": 12.492, "b": 3.883, "c": 7.999, "beta": 121.28}, "sites": [["In", "2a", 0, 0, 0], ["In", "4i", 0.1531, 0, 0.8052], ["In", "4i", 0.342, 0, 0.6672], ["Se", "2d", 0, 0.5, 0.5]], "relaxed_in": "r²SCAN", "starting_structure": "a calculated one from the Alexandria database"}, "ground_state": {"method": "r²SCAN", "program": "dft", "energy_above_hull_meV_per_atom": 61, "magnetic_order": "none"}, "notes_on_the_results": {"notes": ["By Löwdin's projections, In1's p orbital along the axis of Vzz holds 0.77 electrons, and the two across it 0.59 each on average; In2's p orbital along the axis of Vzz holds 0.57 electrons, and the two across it 0.45 each on average; In3's p orbital along the axis of Vzz holds 0.66 electrons, and the two across it 0.53 each on average. These counts move charge from anions to cations, so they compare only between sites with like neighbours, and to about 0.03 electron. In our tests an imbalance of under 0.2 electron followed the gradient poorly.", "At Se, a coarser mesh of k-points may change the gradient by up to a quarter, or by 0.04 × 10²¹ V/m² where it is small.", "The remaining notes are on the crystal's structure and ground state.", "The crystal's relaxation began in space group Cm with 6 atoms in the primitive cell, and ended within 0.03 Å of the higher symmetry of space group C2/m."]}, "run_times": {"this_property": ["r²SCAN single point with electric field gradients, 2 runs (6 atoms): 20 s (1,120 k-points) and 38 s (2,673 k-points) on 16 vCPUs (AMD EPYC).", "r²SCAN single point (6 atoms, 640 k-points): 16 s on 16 vCPUs (AMD EPYC).", "Together these used 20 vCPU-minutes."]}}